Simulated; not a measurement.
{"formula": "Sr2RhCuZn6", "space_group": "Fm-3m", "property": "Bader charges", "method": {"name": "r²SCAN, with Bader's analysis of the density", "program": "our DFT code", "known_error": "In our tests on over 100 crystals, our DFT code's and VASP's mean charges of an element differed by 0.01 e in the median, and by about 0.3 e at most, in perchlorates, where our DFT code's match a calculation with all the electrons."}, "notes": ["A Bader charge is not an oxidation state: in a salt it's usually smaller, and in an alloy it also counts how the atoms share the space.", "Our own script averages the atoms' charges, and gives any maximum of the density on a bond between two like atoms of a non-metal or metalloid to those atoms.", "Electrons between the atoms, as in an electride, count as an atom's unless the density has a maximum there."], "structure": {"cell": {"a": 9.454}, "sites": [["Sr", "8c", 0.25, 0.25, 0.25], ["Rh", "4a", 0, 0, 0], ["Cu", "4b", 0.5, 0.5, 0.5], ["Zn", "24e", 0.254, 0, 0]], "relaxed_in": "r²SCAN", "starting_structure": "a calculated one from the Alexandria database"}, "values": {"mean_charges_e": {"Sr": 1.38, "Rh": -1.13, "Cu": -0.66, "Zn": -0.16}, "mean_basin_volumes_Å3": {"Sr": 20.6, "Rh": 23.1, "Cu": 16.5, "Zn": 21.8}}, "ground_state": {"method": "r²SCAN", "program": "our DFT code", "energy_above_hull_meV_per_atom": 87, "magnetic_order": "none"}, "run_times": {"this_property": ["Our DFT code, r²SCAN single point with Bader charges (10 atoms, 432 k-points): 30 s on 4 vCPUs (Intel Xeon)."]}}